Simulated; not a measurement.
{"formula": "Li2WO4", "space_group": "C2/c", "property": "lattice thermal conductivity", "of": {"temperature_K": 600}, "method": {"name": "the phonons' Boltzmann equation with three-phonon, four-phonon and isotope scattering, and wave-like tunnelling between branches, on forces from r²SCAN", "program": "The DFT code, phono3py 4.13 and FourPhonon 1.3, with our own scripts for the force constants", "known_error": "In our tests near 300 K, some in PBEsol, crystals that were too anharmonic for this method or had imaginary modes came out at 0.3 to 4 times the measured value."}, "notes": ["An element's sites are numbered in the order in which the structure lists them.", "Wavevectors q are in the reciprocal axes of the conventional cell.", "The values leave out spin–orbit coupling.", "The remaining notes are on the crystal's structure and ground state.", "A real form can lie above another if it is made at high pressure or temperature. DFT can also misrank two forms, as r²SCAN puts rutile above anatase, and hcp Co above bcc.", "In a wide-gap oxide of Ti, V, Nb, Ta, Mo or W, the gap in r²SCAN is typically 0 to 15% below the measured edge of absorption, by our tests."], "caution": "Some of these results are doubtful; see the notes after them.", "values": {"conductivity_W_per_m_K": null}, "structure": {"cell": {"a": 9.755, "b": 5.917, "c": 4.986, "beta": 91.23}, "sites": [["Li", "8f", 0.1982, 0.1492, 0.2572], ["W", "4e", 0, 0.6732, 0.25], ["O", "8f", 0.1073, 0.3994, 0.0616], ["O", "8f", 0.1273, 0.1417, 0.6212]], "relaxed_in": "r²SCAN", "starting_structure": "a measured one from the Crystallography Open Database"}, "ground_state": {"method": "r²SCAN", "program": "dft", "energy_above_hull_meV_per_atom": 7, "magnetic_order": "none"}, "notes_on_the_results": {"notes": ["The conductivity isn't settled, since at 600 K the calculated widths of its phonons are on average 9.0% of their frequencies, and we trust this perturbation theory only up to 8%. The fitted force constants give no imaginary phonon.", "The solution itself came to 2.41 W/(m K), as a mean over directions. That and the figures below may be far off, and count as no values. In our tests, crystals that were too anharmonic mostly came out at 0.4 to 0.9 times their measured conductivities, but CuI at 4 times. The force constants were fitted to the forces in 100 randomly displaced supercells, with Born charges found by perturbation theory with r²SCAN.", "By direction, the solution came to 2.27 W/(m K) along a, 1.85 along b and 3.11 along c.", "The heat capacity is 3.68 MJ/(m³ K). In displacements as large as classical thermal motion's, the cubic forces are 23% of the harmonic ones. The strongest bonds set that figure, which says little of a loosely held atom. Over all the modes, most of which carry little heat, the phonons' widths are on average 9.0% of their frequencies. Four-phonon collisions make 16% of the scattering of those that carry the heat.", "Half of the heat is carried by phonons below 52 cm⁻¹, and nine tenths below 309, in a spectrum that reaches 933. Half is carried by free paths of over 7.6 nm, in modes that hold 0.99% of the heat capacity. Half is carried by phonons that are faster than 2.6 km/s, and half by those that live longer than 2.8 ps. These medians follow whichever modes still carry the heat, so more scattering can raise them.", "By frequency, in steps of 50 cm⁻¹ from zero, the shares of the heat are 46, 30, 3, 3, 4, 3, 2, 2, 1 and 1%, with 5% above 500. By branch, counted from the lowest at each wavevector, the first 6 carry 20, 32, 21, 5, 1 and 1%, and the other 36 together 20%.", "These are the 8 modes with the largest shares of the heat on this mesh of 630 wavevectors, each with its number of equivalent wavevectors, its frequency, speed and lifetime, and their joint share: branch 3 at q = (1/5, 0, 0), ×2, 35 cm⁻¹, 5.0 km/s, 13 ps, 3.0%; branch 3 at q = (0, 0, 1/9), ×2, 40 cm⁻¹, 5.0 km/s, 10 ps, 2.8%; branch 2 at q = (1/5, 1/7, 0), ×4, 30 cm⁻¹, 3.0 km/s, 15 ps, 2.5%; branch 2 at q = (1/5, 0, −1/9), ×2, 33 cm⁻¹, 3.9 km/s, 16 ps, 2.2%; branch 3 at q = (0, 1/7, 0), ×2, 38 cm⁻¹, 4.4 km/s, 7.2 ps, 1.6%; branch 1 at q = (0, 0, 1/9), ×2, 15 cm⁻¹, 2.3 km/s, 28 ps, 1.6%; branch 2 at q = (1/5, 0, 1/9), ×2, 36 cm⁻¹, 3.3 km/s, 16 ps, 1.6%; branch 3 at q = (1/5, 0, −1/9), ×2, 43 cm⁻¹, 4.5 km/s, 7.6 ps, 1.4%. The modes nearest Γ also stand for the longer waves that the mesh misses, so their shares, and those of the lowest frequencies, depend on the mesh. The four-phonon rates are sampled at random, so the lifetime and share of a mode that is scattered mostly that way can be far off.", "It would be 14% higher without four-phonon scattering, the same with one isotope of each element, and 1% lower by relaxation times, which treat every collision as resisting the flow. Tunnelling between modes gives 33% of it, or 0.80 W/(m K), which is left out of the shares of the heat above. Our own correction for the longest sound waves, which phono3py's mesh samples poorly, gives 8% of the conductivity. In grains of 100 nm, whose walls scatter every phonon, it is 2.19 W/(m K), or 91% as much. That includes 0.80 W/(m K) of tunnelling, which was calculated again with the walls' scattering added to the modes' widths. Of the heat in those grains, tunnelling aside, half is carried below 63 cm⁻¹ and nine tenths below 341, and the lowest three branches carry 69%. With tunnelling, the conductivity within such a grain is 2.01 W/(m K) along a, 1.73 along b and 2.84 along c. Tunnelling isn't calculated again for the mean values without four-phonon scattering and with one isotope of each element, but is held at 0.80 W/(m K).", "By the fitted force constants, the lowest optical mode at Γ is 76 cm⁻¹, moving the atoms mostly along a, with 87% of its kinetic energy on W; and the lowest mode of the waves that double the cell, at the zone-boundary point q = (1, 0, 0), is 33 cm⁻¹, moving the atoms mostly along b, with 75% of its kinetic energy on W and 21% on O (11% on O2 and 10% on O1). Under 40 cm⁻¹ the fit can be off by tens of cm⁻¹, and can hide a weak instability. A mode can be low because its atoms are heavy, so these shares needn't show which atom is held most loosely.", "At 600 K its phonons are strongly damped. Heat then also shifts their frequencies, which is left out, and can change the value by a third or more.", "A separate calculation of its harmonic spectrum, by frozen waves, found no imaginary mode at its own wavevectors.", "The remaining notes are on the crystal's structure and ground state.", "The crystal lies 7 meV per atom above another structure of this formula, a measured one (COD 2310515) in space group R-3."]}, "run_times": {"this_property": ["Drawing of randomly displaced supercells: 2 s on 4 vCPUs (AMD EPYC).", "r²SCAN single point, 44 runs: from 8 s (56 atoms, 4 k-points) to 25 s (42 atoms, 12 k-points) on 4 vCPUs (AMD EPYC), summing to 11 min.", "r²SCAN single point, 60 runs: from 5 s (70 atoms, 6 k-points) to 16 s (70 atoms, 12 k-points) on 16 vCPUs (AMD EPYC), summing to 9.0 min.", "r²SCAN DFPT permittivity and Born charges with their ground state (14 atoms, 72 k-points, further k-points of its own for the field's response): 9 s on 16 vCPUs (AMD EPYC).", "phono3py and FourPhonon, phonon Boltzmann transport with three-phonon scattering and randomly sampled four-phonon processes, after a fit of force constants to given forces (14 atoms, 630 three-phonon q-points): 5.6 min on 16 vCPUs (AMD EPYC).", "Together these used 4.7 vCPU-hours."]}}